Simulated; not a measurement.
{"formula": "Ta6FeSn2", "space_group": "P-62m", "property": "relaxed structure and formation energy", "method": {"name": "r²SCAN", "program": "our DFT code", "known_error": "On magnetic metals in our tests, it missed measured formation enthalpies by 0.08 eV per atom and volumes by 2% on average. Its competing phases and elements may have used any of our builds. Put on one zero, their energies agreed within 0.13 meV per atom in nine of ten, but about one magnetic run in fifty ended in another state."}, "notes": ["A learned potential took the relaxation's first steps, and DFT finished it. No distortion of lower symmetry was looked for, except any that an order of spins or orbitals brings, so the crystal may be unstable against one.", "The values with spin–orbit coupling rest on a further run, with no atom moved and the spins started along c. All the others leave it out. In our tests on six compounds, our DFT code and VASP differed by 0.01 eV per atom on average in the coupling's effect on the formation energy.", "The hull is built from a list of measured and predicted phases of these elements, in the same method. Most of those were relaxed by a learned potential and then loosely by DFT, which in a few left the potential's cell as it was.", "In our tests the cohesive energies of 22 transition metals missed by 0.4 eV per atom on average, and a compound carries its elements' errors in proportion.", "The states at the Fermi level are averaged over about 0.1 eV.", "A label such as Ta1 counts that element's sites, in the structure's order.", "The formation energy is relative to bcc Ta, ferromagnetic bcc Fe and grey Sn.", "Our list of phases has no other structure of this formula, so none was compared.", "r²SCAN puts the magnetic metals Cr, Fe and Co too low in energy beside many of their compounds, so one that has been made can seem unstable, most of all where that element is among its competing phases. In our tests, the formation energies of CoSb, Co₂P, Zr₂Co, HfCo₂, FeGe, FeSi and Cr₃Si lay about 0.1 to 0.2 eV per atom above measured ones, but those of Pt's alloys with Cr or Fe (CrPt₃, FePt, FePt₃ and Fe₃Pt) lay about as far below. r²SCAN puts grey tin, the reference for Sn, about 0.1 eV per atom too far below white tin, the metal (against the real difference in Mehl et al., arXiv:2010.07168). So a metal's formation energy can be about 0.1 eV too high for each Sn atom, as our fit to measured intermetallics also finds, with a wide scatter. That changes its energy above the hull only where elemental Sn is a competing phase.", "r²SCAN can give a metal moments that are too large, or that the real one lacks, and can choose the wrong order."], "values": {"formation_energy_eV_per_atom": 0.014, "energy_above_hull_meV_per_atom": 98, "cohesive_energy_eV_per_atom": 6.53, "band_gap_eV": 0.0, "states_at_fermi_level_per_eV_per_atom": 0.59, "unenhanced_sommerfeld_coefficient_mJ_per_K2_per_mol_of_atoms": 1.39, "density_g_per_cm3": 14.19, "volume_Å3_per_atom": 17.93, "magnetic_order": "antiferromagnetic", "kind_of_order_is_decided_in_this_method": true, "net_moment_μB_per_formula_unit": 0.0, "formation_energy_with_spin_orbit_eV_per_atom": -0.002, "band_gap_with_spin_orbit_eV": 0.0, "states_at_fermi_level_with_spin_orbit_per_eV_per_atom": 0.56, "dimensions_of_bonding": 3, "is_polar": false, "nearest_neighbours_Å": {"Ta–Fe": 2.47, "Ta–Sn": 2.86}, "neighbours": {"Ta1": "4 Sn at 2.86 Å, 1 Fe at 2.88 Å and 8 Ta (4 at 3.03, 2 at 3.22 and 2 at 3.37 Å)", "Ta2": "2 Fe at 2.47 Å (86° apart), 2 Sn at 2.87 Å and 10 Ta at 3.03 to 3.37 Å", "Fe": "9 Ta (6 at 2.47 and 3 at 2.88 Å)", "Sn": "9 Ta (6 at 2.86 and 3 at 2.87 Å) and 2 Sn at 3.37 Å"}, "shortest_distances_of_other_pairs_Å": {"Fe–Fe": 3.37}, "lowest_mixture_of_other_formulas": [{"formula": "Ta13Sn3", "space_group": "Pmmm", "share_of_atoms": 0.703, "formation_energy_eV_per_atom": -0.091, "structure_is_from": "our own calculations"}, {"formula": "Ta6Fe7", "space_group": "R-3m", "share_of_atoms": 0.206, "formation_energy_eV_per_atom": -0.094, "structure_is_from": "the Materials Project"}, {"formula": "Sn", "share_of_atoms": 0.09}], "energy_above_that_mixture_meV_per_atom": 98}, "structure": {"cell": {"a": 7.435, "c": 3.371}, "sites": [["Ta", "3f", 0.3871, 0, 0], ["Ta", "3g", 0.7564, 0, 0.5], ["Fe", "1a", 0, 0, 0], ["Sn", "2d", "1/3", "2/3", 0.5]], "relaxed_in": "r²SCAN", "before_relaxation": {"source": "a calculated one from the Alexandria database", "space_group": "P-62m", "cell": {"a": 7.491, "c": 3.381}, "sites": [["Ta", "3f", 0.3845, 0, 0], ["Ta", "3g", 0.7567, 0, 0.5], ["Fe", "1a", 0, 0, 0], ["Sn", "2d", "1/3", "2/3", 0.5]]}}, "run_times": {"relaxation_and_ground_state": ["The learned potential PET-OMat, first guess at the structure, which DFT may not use (9 atoms): 7 s on 4 vCPUs (Intel Xeon).", "Our DFT code, r²SCAN single point, 17 runs (9 atoms): from 12 s (300 k-points, spin-polarised, light settings) to 82 s (735 k-points, spin-polarised) on 4 vCPUs (AMD EPYC), summing to 12 min.", "Our DFT code, r²SCAN single point, 14 runs (spin-polarised): from 15 s (18 atoms, 150 k-points, light settings) to 2.2 min (36 atoms, 144 k-points, light settings) on 16 vCPUs (AMD EPYC), summing to 14 min.", "Our DFT code, r²SCAN relaxation, 9 runs: from 16 s (9 atoms, 735 k-points, 6 steps) to 2.8 min (18 atoms, 512 k-points, spin-polarised, 6 steps) on 16 vCPUs, summing to 8.8 min.", "Our DFT code, r²SCAN relaxation (9 atoms, 275 k-points, 5 steps): 24 s on 4 vCPUs (AMD EPYC).", "Our DFT code, r²SCAN single point with band energies (36 atoms, 256 k-points, bands at 56 k-points, spin-polarised): 2.4 min on 16 vCPUs (AMD EPYC).", "Our DFT code, r²SCAN single point with density of states (36 atoms, 48 k-points, 384-point k-mesh for the density of states, spin-polarised): 1.7 min on 16 vCPUs (AMD EPYC).", "Our DFT code, r²SCAN+SOC single point with density of states (36 atoms, 48 k-points, 384-point k-mesh for the density of states): 2.9 min on 16 vCPUs (AMD EPYC).", "Together these used 8.7 vCPU-hours."]}}